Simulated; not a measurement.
{"formula": "Er", "space_group": "P6_3/mmc", "property": "the elastic constants, and the bulk, shear and Young's moduli", "method": {"name": "small strains, starting from the crystal as relaxed in PBEsol", "program": "our DFT code", "run_in": "PBEsol", "as_run": ["Our DFT code strained the relaxed crystal, in PBEsol."], "in_general": "The cell is strained slightly along each independent direction, its atoms are relaxed, and the elastic constants are read from the stresses, in the ground state's own method and magnetic order. The moduli are Hill's means for a dense polycrystal at 0 K. They say how a perfect crystal gives at first, and nothing of when it yields or breaks. Our DFT code, VASP or ABINIT gives the forces and stresses, and our own scripts fit the constants to them. Outside our DFT code they also relax the atoms, and they correct VASP's stress for its cutoff.", "caveats": ["Our PAW files hold the 4f electrons of Er in the core, as those of a trivalent ion, so its 4f moments and levels are left out unless a method treats that shell by name."]}, "notes": ["Our DFT code strained the relaxed crystal, in PBEsol."], "values": {"bulk_modulus_in_GPa": 46, "shear_modulus_in_GPa": 31, "Young's_modulus_in_GPa": 76}, "structure": {"cell": {"a": 3.517, "c": 5.452}, "sites": [["Er", "2c", "1/3", "2/3", 0.25]], "relaxed_in": "PBEsol", "starting_structure": "a measured one from the Crystallography Open Database"}, "notes_on_the_results": {"notes": ["Elastic constants in GPa (atoms relaxed under strains of about 2%, x along a and y in the plane of a and b): C₁₁ = 85.5, C₁₂ = 24.4, C₁₃ = 25.5, C₃₃ = 95.1, C₄₄ = 30.0.", "A polycrystal, by Hill's mean: bulk modulus 46.2 GPa, shear modulus 30.8 GPa, Young's modulus 75.6 GPa, Poisson's ratio 0.23."]}, "run_times": {"this_calculation": ["Our DFT code, PBEsol relaxation in a fixed cell for the elastic constants, 2 runs (2 atoms, 7,935 k-points, 1 step): 3 s each on 4 vCPUs (AMD EPYC).", "Our DFT code, PBEsol relaxation in a fixed cell for the elastic constants, 2 runs (2 atoms, 7,935 k-points, 3 steps): 10 to 43 s each on 16 vCPUs.", "Together these used 15 vCPU-minutes."]}}